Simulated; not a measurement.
{"formula": "LaSb5O12", "space_group": "R-3m", "property": "Seebeck coefficient against doping and temperature", "of": {"carriers": "electrons"}, "method": {"name": "Boltzmann equation at a constant relaxation time, on r²SCAN's bands with spin–orbit coupling", "program": "The DFT code and BoltzTraP2 26.3.1"}, "notes": ["BoltzTraP2 interpolated the bands from 114 k-points that symmetry leaves distinct, and misses further points near the edges by about 1 meV.", "Each mass is that of one parabolic band with as many electrons and the same conductivity or Seebeck coefficient.", "The values without an axis are for grains of all orientations side by side.", "While one sign of carrier conducts, the coefficient depends on how the relaxation time changes with energy, and not on its length. The second set of values has scattering in proportion to the density of states, which in doped crystals missed measurements by more, nearly always falling short, and sometimes had the wrong sign.", "The highest power factor is sought among the dopings of 10¹⁷ to 10²¹ per cm³ that give the coefficient the carriers' own sign, and leave the Fermi level within 0.5 eV of the gap.", "Doping only moves the Fermi level in the static crystal's bands, which is crude at 10²¹ per cm³. Phonon drag and polarons are left out, and whether the crystal can be so doped or so heated isn't calculated.", "The remaining notes are on the crystal's structure and ground state.", "The gap in r²SCAN is typically 20 to 30% too narrow, by our tests."], "caution": "Some of these results are doubtful; see the notes after them.", "values": {"net_doping_per_cm3": [1e+18, 1e+19, 1e+20, 1e+21], "seebeck_coefficient_microvolt_per_K": {"300 K": [-670, -472, -277, -98], "600 K": [-734, -536, -338, -140], "900 K": [-759, -560, -362, -160]}, "seebeck_coefficient_with_scattering_by_density_of_states_microvolt_per_K": {"300 K": [-619, -421, -231, -80], "600 K": [-709, -511, -314, -130], "900 K": [-752, -554, -356, -164]}, "seebeck_coefficient_by_axis_microvolt_per_K": {"a": {"300 K": [-665, -467, -272, -94], "600 K": [-730, -532, -334, -137], "900 K": [-756, -558, -359, -158]}, "c": {"300 K": [-684, -486, -290, -106], "600 K": [-744, -545, -347, -147], "900 K": [-765, -567, -368, -165]}}, "conductivity_over_relaxation_time_1e18_per_ohm_m_s": {"300 K": [0.019, 0.18, 1.8, 16], "600 K": [0.015, 0.15, 1.5, 14], "900 K": [0.013, 0.13, 1.3, 12]}, "conductivity_over_relaxation_time_by_axis_1e18_per_ohm_m_s": {"a": {"300 K": [0.02, 0.2, 2.0, 17], "600 K": [0.016, 0.16, 1.6, 14], "900 K": [0.013, 0.13, 1.3, 12]}, "c": {"300 K": [0.015, 0.15, 1.5, 15], "600 K": [0.014, 0.14, 1.4, 13], "900 K": [0.012, 0.12, 1.2, 11]}}, "fermi_level_above_the_conduction_band_bottom_eV": {"300 K": [-0.14, -0.08, -0.02, 0.08], "600 K": [-0.33, -0.21, -0.09, 0.05], "900 K": [-0.54, -0.36, -0.18, 0.02]}, "conductivity_mass_in_electron_masses": {"300 K": [1.5, 1.5, 1.5, 1.7], "600 K": [1.8, 1.8, 1.8, 2.0], "900 K": [2.2, 2.2, 2.2, 2.4]}, "seebeck_mass_in_electron_masses": {"300 K": [3.9, 3.9, 3.9, 3.5], "600 K": [3.2, 3.2, 3.2, 2.8], "900 K": [2.6, 2.6, 2.6, 2.2]}, "highest_power_factor_over_relaxation_time_1e10_W_per_m_K2_s": {"300 K": 19, "600 K": 29, "900 K": 31}, "doping_at_that_power_factor_per_cm3": {"300 K": 4e+20, "600 K": 6e+20, "900 K": 7e+20}, "seebeck_coefficient_at_that_power_factor_microvolt_per_K": {"300 K": -160, "600 K": -183, "900 K": -194}, "gap_of_these_bands_eV": 3.9}, "structure": {"cell": {"a": 7.306, "c": 16.551}, "sites": [["La", "3a", 0, 0, 0], ["Sb", "6c", 0, 0, 0.3476], ["Sb", "9d", 0.5, 0, 0.5], ["O", "18h", 0.1247, 0.8753, 0.1338], ["O", "18h", 0.1316, 0.8684, 0.7167]], "relaxed_in": "r²SCAN", "starting_structure": "a measured one from the Crystallography Open Database"}, "ground_state": {"method": "r²SCAN", "program": "dft", "energy_above_hull_meV_per_atom": 0, "magnetic_order": "none"}, "notes_on_the_results": {"notes": ["The bands have a gap of 3.90 eV, against a gap of 3.91 eV without spin–orbit coupling. r²SCAN puts empty f bands too low and filled ones too high, so these results would be unreliable if the narrow f bands of La lay near a band edge, which this calculation doesn't tell.", "Within 0.3 eV of their bottom, the conduction bands have minima at the zone-boundary point k = (0.5, 0, 0.5) (3 valleys) and at the zone-boundary point k = (0, 0, 1.5) (one valley, 0.02 eV higher). Here k is in the reciprocal axes of the conventional cell. Valleys with a barrier of under 15 meV between them count as one."], "on_the_method": {"known_error": "In our only tests with gaps over 1 eV in r²SCAN, on three oxides and TiCoSb, whose gaps reach 2.2 eV, it fell short of all 14 measured coefficients, typically by a third."}}, "run_times": {"this_property": ["r²SCAN+SOC single point with band energies, 2 runs (18 atoms, 50 k-points): 21 s (bands at 26 k-points) and 54 s (bands at 128 k-points) on 16 vCPUs (AMD EPYC).", "BoltzTraP2, band interpolation and Boltzmann transport (18 atoms, 15 bands, 114 irreducible k-points): 5 s on 4 vCPUs (AMD EPYC).", "BoltzTraP2, band interpolation and search for valleys (18 atoms, 15 bands, 114 irreducible k-points): 2 s on 4 vCPUs (AMD EPYC).", "Together these used 20 vCPU-minutes."]}}